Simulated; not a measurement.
{"formula": "LaIrAuSn2", "space_group": "P4/nmm", "property": "electric field gradients and quadrupole couplings", "method": {"name": "r²SCAN", "program": "dft", "known_error": "These runs use's own PAW data, which differ from the ground state's."}, "notes": ["The gradients are for atoms at rest. Vzz is the tensor's principal value of largest size. A coupling is the size of eQVzz/h, for the isotope's tabulated quadrupole moment Q (Stone, IAEA, INDC(NDS)-0833, 2021). A site's number counts its element's sites in the structure's order.", "Spin–orbit coupling is left out, which can move the gradients at and beside Ir, Au and Sn. In our tests it moved some heavy elements' by next to nothing, and Bi's in Bi₂Se₃ by over half."], "caution": "Some of these results are doubtful; see the notes after them.", "structure": {"origin_choice": 2, "cell": {"a": 4.638, "c": 10.765}, "sites": [["La", "2c", 0.25, 0.25, 0.2547], ["Ir", "2c", 0.25, 0.25, 0.6216], ["Au", "2a", 0.75, 0.25, 0], ["Sn", "2b", 0.75, 0.25, 0.5], ["Sn", "2c", 0.25, 0.25, 0.8595]], "relaxed_in": "r²SCAN", "starting_structure": "a calculated one from the Open Quantum Materials Database"}, "values": {"sites": {"La": {"Vzz_1e21_V_per_m2": 6.11, "asymmetry": 0.0, "isotope": "139La", "quadrupole_coupling_size_MHz": 30.4, "highest_NQR_line_MHz": 6.52}, "Ir": {"Vzz_1e21_V_per_m2": null}, "Au": {"Vzz_1e21_V_per_m2": -8.31, "asymmetry": 0.0, "Vzz_axis": "along c", "isotope": "197Au", "quadrupole_coupling_size_MHz": 110, "highest_NQR_line_MHz": 55.0}, "Sn1": {"Vzz_1e21_V_per_m2": -4.8, "asymmetry": 0.0}, "Sn2": {"Vzz_1e21_V_per_m2": -5.19, "asymmetry": 0.0}}}, "ground_state": {"method": "r²SCAN", "program": "dft", "energy_above_hull_meV_per_atom": 0, "magnetic_order": "none"}, "notes_on_the_results": {"notes": ["In 10²¹ V/m², Vzz comes out as +0.56 (asymmetry 0.00) at Ir. That isn't given as a value, since it changes much with the k-points.", "By Löwdin's projections in the DFT code, Au's d orbitals hold 9.65 electrons, and dxy + dx²−y² − (dxz + dyz)/2 − dz² is +0.02, with z along the axis of Vzz. These counts move charge from anions to cations, so they compare only between sites with like neighbours, and to about 0.03 electron. A positive imbalance makes Vzz more positive, but uneven p orbitals, which aren't counted, often outweigh it.", "The gradient at Au is less sure than the known error says. Those of linear gold(I) were 11 to 38% too small, and those of square-planar gold(III) up to 1.9 mm/s off, most of all where the measured one is near zero.", "At La, Sn1 and Sn2, a coarser mesh of k-points may change the gradient by up to a quarter, or by 0.04 × 10²¹ V/m² where it is small."]}, "run_times": {"this_property": ["r²SCAN single point with electric field gradients (10 atoms, 1,690 k-points): 2.4 min on 4 vCPUs (Intel Xeon).", "r²SCAN single point with electric field gradients on a coarser k-mesh as a check (10 atoms, 784 k-points): 2.1 min on 4 vCPUs (Intel Xeon).", "r²SCAN single point (10 atoms, 384 k-points): 29 s on 4 vCPUs (AMD EPYC).", "Together these used 20 vCPU-minutes."]}}